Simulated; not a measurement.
{"formula": "MnFeCoSi", "space_group": "F-43m", "property": "magnetic ground state among collinear orders", "method": {"name": "r²SCAN", "program": "dft", "known_error": "On metals of V to Ni other than oxides and halides in our tests, it told rightly whether a magnet has a net moment or is an antiferromagnet in 82 of 96, made strong magnets' net moments 14% too large on average, and gave moments to 13 of 22 that have no magnetic order."}, "notes": ["The moments are spins alone, and a site's is that within a sphere whose radius is about 0.4 of its atom's shortest bond.", "The polarisation is averaged over about 0.1 eV.", "r²SCAN puts the magnetic metals Cr, Fe and Co too low in energy beside many of their compounds, so one that has been made can seem unstable, most of all where that element is among its competing phases.", "In our tests r²SCAN made most magnetic metals' net moments too large, a few by over half. A weak moment can be several times too large, and even a large one may not be real."], "caution": "Some of these results are doubtful; see the notes after them.", "values": {"magnetic_order": "ferromagnetic", "kind_of_order_is_decided_in_this_method": true, "net_moment_μB_per_formula_unit": 4.0, "magnetisation_T": 1.08, "site_moments_μB": {"Mn": 2.82, "Fe": 0.38, "Co": 1.0, "Si": -0.05}, "spin_polarisation_at_fermi_level_percent": 98, "whole_band_gap_of_the_insulating_spin_eV": 1.42, "list_of_orders": [{"order": "parallel spins", "energy_meV_per_magnetic_atom": 0}, {"order": "spins opposed in 1/4 of the Fe–Mn pairs at 2.41 Å and half of the Co–Fe pairs at 2.78 Å (1.1 μB on Fe)", "energy_meV_per_magnetic_atom": 78}, {"order": "spins opposed in 1/4 of the Fe–Mn pairs at 2.41 Å and 1/3 of the Co–Fe pairs at 2.78 Å (1.2 μB on Fe)", "energy_meV_per_magnetic_atom": 91}]}, "measured": ["Measured: ordered moment 2.22 μB (polycrystal, for Mn, 295 K, XMCD sum rules).", "Measured: ordered moment 0.72 μB (polycrystal, for Fe, 295 K, XMCD sum rules).", "Measured: ordered moment 0.88 μB (polycrystal, for Co, 295 K, XMCD sum rules).", "Measured: saturation moment per atom 0.925 μB (quaternary Heusler, Y-type (LiMgPdSn)).", "Measured: saturation moment per atom 1.012 μB (5 K, SQUID magnetometry)."], "structure": {"cell": {"a": 5.563}, "sites": [["Mn", "4a", 0, 0, 0], ["Fe", "4c", 0.25, 0.25, 0.25], ["Co", "4d", 0.75, 0.75, 0.75], ["Si", "4b", 0.5, 0.5, 0.5]], "relaxed_in": "r²SCAN", "starting_structure": "a calculated one from the Materials Cloud three-dimensional crystals database, as copied in the data set Massive Atomic Diversity"}, "ground_state": {"method": "r²SCAN", "program": "dft", "energy_above_hull_meV_per_atom": 71}, "notes_on_the_results": {"notes": ["By their coarse meshes of k-points, the list's energies can be several meV off.", "This is the lowest state found from 17 collinear starts. The list's distances and energies, per Mn or Co atom, are from rougher runs with fewer k-points, on the structure relaxed from parallel spins. With the two compared states relaxed and with the full k-points, the best other state lies 59 meV per Mn or Co atom higher. The list leaves out further states, from +141 up.", "It is a half-metal, with its gap in the minority spin."]}}